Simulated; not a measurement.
{"formula": "Pd2Pt8Zn", "space_group": "C2/m", "property": "plasma frequency and Fermi velocity", "method": {"name": "r²SCAN", "program": "The DFT code and BoltzTraP2 26.3.1", "known_error": "In our tests on 28 metals, its plasma frequencies missed the measured ones by 13% in the median and were mostly too high, most of all in the magnets Fe and FeSn, at 1.7 and 2.6 times the measured."}, "notes": ["BoltzTraP2 interpolated the bands from 7676 irreducible k-points. The sums over the Fermi surface are at 300 K, without spin–orbit coupling. The plasma frequency is Drude's, unscreened. All electrons are taken to have one mean free path λ, which isn't calculated. Correlations that make electrons heavier are left out."], "structure": {"cell": {"a": 14.165, "b": 3.898, "c": 6.207, "beta": 105.3}, "sites": [["Pd", "4i", 0.2762, 0, 0.3669], ["Pt", "4i", 0.0901, 0, 0.4409], ["Pt", "4i", 0.1802, 0, 0.9122], ["Pt", "4i", 0.3668, 0, 0.8249], ["Pt", "4i", 0.4549, 0, 0.2731], ["Zn", "2a", 0, 0, 0]], "relaxed_in": "r²SCAN", "starting_structure": "a calculated one from the Alexandria database"}, "values": {"plasma_frequency_eV": 3.6, "rms_fermi_velocity_1e5_m_per_s": 2.53, "resistivity_times_mean_free_path_1e-16_ohm_m2": 11.3, "lowest_plasma_frequency_eV": 3.23, "highest_plasma_frequency_eV": 3.81, "resistivity_times_mean_free_path_along_best_axis_1e-16_ohm_m2": 10.2, "resistivity_times_mean_free_path_along_worst_axis_1e-16_ohm_m2": 13.2}, "ground_state": {"method": "r²SCAN", "program": "dft", "energy_above_hull_meV_per_atom": 9, "magnetic_order": "none"}, "notes_on_the_results": {"notes": ["The plasma frequency is 3.81 eV at 32° from the normal to the ab plane, 3.73 along b and 3.23 at 11° from [10−1], with a root mean square of 3.60. On their own k-mesh, these sums have 1.16 states per eV and atom at the Fermi level.", "The resistivity times λ is 10.2 × 10⁻¹⁶ Ω m² along b, 11.0 at 27° from the normal to the ab plane and 13.2 at 6° from [10−1], with a harmonic mean of 11.3."]}, "run_times": {"this_property": ["r²SCAN single point with band energies, 18 runs (11 atoms, 336 k-points): from 23 s (bands at 352 k-points) to 62 s (bands at 960 k-points) on 16 vCPUs (Intel Xeon), summing to 12 min.", "BoltzTraP2, band interpolation and Boltzmann transport, 4 runs (11 atoms, 9 bands): from 4 s (128 irreducible k-points) to 35 s (2,740 irreducible k-points) on 4 vCPUs (AMD EPYC), summing to 58 s.", "BoltzTraP2, band interpolation and Boltzmann transport (11 atoms, 9 bands, 7,676 irreducible k-points): 3.9 min on 32 vCPUs (AMD EPYC).", "Together these used 5.4 vCPU-hours."]}}